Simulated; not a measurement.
{"formula": "Rb2Hg3S4", "space_group": "Ibam", "property": "point defect", "of": {"defect": "F on S's site"}, "method": {"name": "HSE06 supercell at one k-point, with the atoms held where r²SCAN+rVV10 left them after a search in PBEsol, and corrected for its size", "program": "VASP 6.6.1, with our DFT code for the band gap and the permittivities, and pydefect 0.10.1 for the correction"}, "notes": ["Charges from +1 to −1 were calculated, in a supercell of 54 atoms whose images lie 11.3 Å apart. There, at one mean-value k-point, away from Γ, VASP relaxed 13 defect structures with PBEsol, and then, with r²SCAN+rVV10, the best at each charge that the defect held. A relaxation stops, often at its first step in the second functional, once it is predicted to gain under 4 meV more in the first or 8 meV in the second, and that gain is counted. One that runs out of steps may have up to 50 meV left. The size correction (after Kumagai and Oba) uses a static permittivity of 9 to 28 by axis.", "VASP then ran HSE06 on three of the defect's structures and on the perfect cell, with the atoms held. Those are the states that were stable in r²SCAN or might become so, and the hybrid hasn't tested any other charge. The valence-band top is the perfect cell's highest level, moved by r²SCAN's step from its k-point to the true top, and the gap of 2.7 eV is HSE06's by our DFT code. These values leave out spin–orbit coupling, which hardly changes the ground state's gap.", "Only the nearest neighbours are listed, so longer bonds may be left out.", "The remaining notes are on the crystal's structure and ground state.", "The gap in r²SCAN+rVV10 is typically 20 to 30% too narrow, by our tests."], "caution": "Some of these results are doubtful; see the notes after them.", "structure": {"cell": {"a": 6.2, "b": 11.28, "c": 14.029}, "sites": [["Rb", "8j", 0.2379, 0.3797, 0], ["Hg", "4a", 0, 0, 0.25], ["Hg", "8g", 0, 0.3435, 0.25], ["S", "16k", 0.2256, 0.1316, 0.1354]], "relaxed_in": "r²SCAN+rVV10", "starting_structure": "a calculated one from the Open Quantum Materials Database"}, "values": {"host_band_gap_eV": 2.73, "stable_charges": [1, -1], "transition_levels": [{"charges": "+1/-1", "above_valence_band_eV": 1.67, "below_conduction_band_eV": 1.06}]}, "ground_state": {"method": "r²SCAN+rVV10", "program": "our DFT code", "energy_above_hull_meV_per_atom": 0, "magnetic_order": "none"}, "notes_on_the_results": {"notes": ["As the Fermi level rises through the gap, the defect's charge goes from +1 to −1. (+1/−1) lies 1.67 eV above the valence-band top and 1.06 eV below the conduction-band bottom. It takes more than one electron at once (negative U), and there the charge 0 lies 0.40 eV higher.", "Counting from the valence-band top, the study from r²SCAN+rVV10's energies, in the same gap, has (+1/−1) at 1.52 eV.", "At a charge of +1, it has 1 Hg at 2.25 Å and 2 Rb at 2.86 Å, where S had 2 Hg at 2.36 to 2.60 Å (of which 1 Hg is now 3.75 Å away), and lies 0.8 Å off the site. At a charge of −1, it has 4 Rb at 2.74 to 2.84 Å, 1 S at 2.94 Å and 2 Hg at 3.06 to 3.13 Å, where S had 2 Hg at 2.36 to 2.60 Å, and lies 1.2 Å off the site.", "HSE06 often makes so wide a gap too narrow, by a few tenths of an eV or, in the widest, by over 2 eV, so levels may lie further from one edge or both than is given, and one just inside the true gap may be missed."], "on_the_method": {"known_error": "Twenty donors' levels were 0.13 eV from measured ones on average, but the eight deeper than 0.1 eV were 0.3 off and the worst 1.2."}}, "run_times": {"this_property": ["Our DFT code, r²SCAN single point, 2 runs (18 atoms): 13 s (24 k-points) and 29 s (80 k-points) on 4 vCPUs (Intel Xeon).", "Our DFT code, r²SCAN single point with band energies, 2 runs (18 atoms, 24 k-points): 11 s (bands at 33 k-points) and 16 s (bands at 59 k-points) on 16 vCPUs (Intel Xeon).", "Our DFT code, r²SCAN single point with band energies (18 atoms, 45 k-points, bands at 4 k-points): 19 s on 4 vCPUs (Intel Xeon).", "Our DFT code, HSE06 single point with band energies (18 atoms, 24 k-points, bands at 2 k-points): 3.3 min on 16 vCPUs (Intel Xeon).", "Our DFT code, r²SCAN DFPT Γ-point phonons, permittivity and Born charges with their ground state (18 atoms, 45 k-points, further k-points of its own for the field's response): 2.4 min on 16 vCPUs (Intel Xeon).", "pydefect, finite-size charge corrections, 13 runs: 2 to 3 s each on 4 vCPUs (AMD EPYC), summing to 27 s.", "Its runs, timed or not, include those on the perfect crystal, and the semilocal search for the defect's structures."]}}